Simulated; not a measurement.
{"formula": "MnCu4Zn3", "space_group": "R-3m", "property": "electric field gradients and quadrupole couplings", "method": {"name": "r²SCAN", "program": "dft", "known_error": "In our tests on 74 crystals, none a known magnet or with a U, 83 quadrupole couplings lay typically 10% from the measured ones, but small ones can be far off, and in four salts with nearly degenerate d orbitals Fe's Mössbauer splittings were mostly 1.6 to 3 times too large."}, "notes": ["The gradients are those of the magnetic state, whose order, uneven filling of the orbitals or slight distortion can give a site a gradient or an asymmetry that the structure's symmetry forbids. An NQR line leaves out the hyperfine field of that order, which would split it.", "The remaining notes are on the crystal's structure and ground state.", "r²SCAN can give a metal moments that are too large, or that the real one lacks, and can choose the wrong order."], "caution": "Some of these results are doubtful; see the notes after them.", "values": {"sites": null}, "structure": {"cell": {"a": 4.15, "c": 20.347}, "sites": [["Mn", "3a", 0, 0, 0], ["Cu", "6c", 0, 0, 0.1271], ["Cu", "6c", 0, 0, 0.3774], ["Zn", "3b", 0, 0, 0.5], ["Zn", "6c", 0, 0, 0.2523]], "relaxed_in": "r²SCAN", "starting_structure": "a calculated one from the Alexandria database"}, "ground_state": {"method": "r²SCAN", "program": "dft", "energy_above_hull_meV_per_atom": 22, "magnetic_order": "antiferromagnetic"}, "notes_on_the_results": {"notes": ["The gradients are for atoms at rest. Vzz is the tensor's principal value of largest size, in 10²¹ V/m², and η its asymmetry. C_Q is the size of eQVzz/h, for ⁶³Cu, which has spin 3/2 and Q = −220 mb (Stone, IAEA, INDC(NDS)-0833, 2021). A site's number counts its element's sites in the structure's order. None is given as a value, since a gradient at Cu didn't settle.", "The gradient at Cu1 didn't settle, since its Vzz of about +0.23 changes by 0.14 on a coarser mesh of k-points.", "At Cu2, Vzz = +0.31 along c (towards a neighbouring Zn) and η = 0, so ⁶³Cu has C_Q = 1.64 MHz and its NQR line at 0.820 MHz. A coarser mesh of k-points changes it by 9%.", "By Löwdin's projections, Cu2's d orbitals hold 9.79 electrons, and dxy + dx²−y² − (dxz + dyz)/2 − dz² is −0.01, with z along the axis of Vzz. These counts move charge from anions to cations, so they compare only between sites with like neighbours, and to about 0.03 electron. A positive imbalance makes Vzz more positive, but uneven p orbitals, which aren't counted, often outweigh it.", "Vzz at other sites: Mn −0.08, Zn1 +0.53, Zn2 +0.26. Vzz at Mn is unsure, since it changes much with the k-points.", "At another element's site that isn't called unsure, a coarser mesh of k-points may change the gradient by up to a quarter, or by 0.04 × 10²¹ V/m² where it is small."]}, "run_times": {"this_property": ["r²SCAN single point with electric field gradients, 2 runs (16 atoms, spin-polarised): 31 s (432 k-points) and 42 s (1,024 k-points) on 16 vCPUs.", "r²SCAN single point (16 atoms, 432 k-points, spin-polarised): 48 s on 16 vCPUs (Intel Xeon).", "Together these used 32 vCPU-minutes."]}}